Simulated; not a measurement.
{"material": "amorphous Ta₀.₇Si₀.₃O₂.₃₅ on GaN", "family": "amorphous insulators on GaN and silicon carbide", "design": {"channel": "GaN", "host": "Ta", "guest": "Si", "share": 0.3, "nitrogen": 0}, "what": "one cell of amorphous Ta₀.₇Si₀.₃O₂.₃₅", "formula": "Ta22O73Si9", "method": "Quenched from the melt with the learned potential PET-MAD, which also gave the vibrations, and relaxed with its cell in r²SCAN (our DFT code). The gap with vibrations is from one snapshot, so its difference from the gap at rest is noisy. A gap is at Γ. It passes over one filled level for every 20 anions, and up to as many empty ones that are spread over fewer than ten atoms. The optical permittivity is from r²SCAN in VASP.", "check_against_measurements": {"summary": "Barriers for holes were compared with 18 photoemission values from three groups, mostly of simple oxides on GaN. A change of insulator within one group's values was 0.63 eV off, against 1.03 eV for predicting no change, but among the metal oxides alone it was hardly better than predicting no change. Barriers for electrons failed the same check (1.6 eV off, no better than no change), and oxynitrides, the interface's own dipole and the other properties are unchecked.", "properties": {"barrier for holes": {"bar": "missed, with an error in a change of 0.63 eV, where 0.5 was allowed and predicting no change gives 1.03", "least_change_taken_as_resolved": "0.65 eV"}}, "failed": {"barrier for electrons": "an error in a change of 1.63 eV, against a bar of 0.50 and 1.60 for predicting no change"}}, "known_limit": "Against 12 measured cases on GaN and SiC, ten of this method's conduction edges were within about 0.8 eV, as often high as low. MgO's was about 3 eV too low, and that of an oxide of Al and Ti 1.5 eV too high. So a change in the barrier for electrons between insulators was no better than predicting none.", "caveats": ["By our own rule, a cell is partly crystallised if its cations' strongest Bragg peak is over half a perfect crystal's. Glassy ones have 0.15 to 0.4 of it, and some lie between.", "The hybrid's gaps of these glasses can miss those of real films by about 2 eV either way. Silica's is 9.9 eV against a measured 8.9 (Afanas'ev and Stesmans, 2000), and MgO's barriers on GaN are 2.3 eV for holes and 0.1 for electrons, against a measured 1.2 and 2.8 (Supardan and colleagues, 2019)."], "quench_ps": 13.8, "partly_crystallised": false, "density_g_cm3": 5.638, "optical_permittivity_zz": 3.346, "gap_ev": {"r2scan": 4.128, "hse06": 5.24, "dielectric_dependent_pbe0": 6.48, "dielectric_dependent_pbe0_with_vibrations": 6.088}, "cations": {"Si": {"anions_around": 4.111, "median_bond_angstrom": 1.621}, "Ta": {"anions_around": 5.455, "median_bond_angstrom": 1.936}}, "largest_force_left_ev_angstrom": 0.054, "structure_from_learned_potential": {"lattice_angstrom": [[11.75, 0.0, 0.0], [0.0, 11.75, 0.0], [0.0, 0.0, 11.75]], "sites_fractional": [["O", 0.9906, 0.3979, 0.3669], ["O", 0.5726, 0.6622, 0.6359], ["Ta", 0.6077, 0.1831, 0.0348], ["O", 0.9983, 0.5568, 0.5624], ["Si", 0.3058, 0.9567, 0.5854], ["O", 0.3243, 0.541, 0.8858], ["O", 0.3247, 0.7167, 0.7022], ["O", 0.552, 0.9777, 0.2596], ["O", 0.1269, 0.6158, 0.0189], ["O", 0.8033, 0.6459, 0.6396], ["O", 0.6977, 0.2816, 0.8972], ["O", 0.2022, 0.8315, 0.8817], ["Ta", 0.4339, 0.1916, 0.456], ["O", 0.5265, 0.0633, 0.487], ["O", 0.4973, 0.2536, 0.6075], ["Ta", 0.003, 0.98, 0.1706], ["Ta", 0.8095, 0.7163, 0.201], ["O", 0.8082, 0.443, 0.5452], ["Ta", 0.4777, 0.7509, 0.7216], ["O", 0.12, 0.6191, 0.7867], ["Ta", 0.1878, 0.2095, 0.6185], ["O", 0.3455, 0.9398, 0.1698], ["Si", 0.8509, 0.0757, 0.9574], ["Si", 0.2997, 0.4377, 0.4856], ["O", 0.8789, 0.0684, 0.8242], ["Ta", 0.7133, 0.0093, 0.2561], ["O", 0.3391, 0.9889, 0.954], ["O", 0.5004, 0.6652, 0.8539], ["O", 0.924, 0.9808, 0.0264], ["O", 0.3926, 0.1233, 0.3113], ["O", 0.9208, 0.647, 0.1006], ["O", 0.4435, 0.8964, 0.6037], ["O", 0.0652, 0.1343, 0.6753], ["Si", 0.5543, 0.9871, 0.5965], ["O", 0.5747, 0.3299, 0.0821], ["O", 0.2788, 0.2574, 0.7345], ["Ta", 0.0695, 0.5149, 0.9007], ["Si", 0.4381, 0.0376, 0.2107], ["O", 0.404, 0.4835, 0.4089], ["O", 0.1575, 0.3536, 0.2273], ["O", 0.1963, 0.8898, 0.638], ["Si", 0.7833, 0.9387, 0.526], ["Si", 0.107, 0.4501, 0.3115], ["O", 0.3003, 0.2964, 0.4837], ["Ta", 0.2808, 0.8663, 0.0381], ["O", 0.608, 0.5012, 0.4773], ["O", 0.0749, 0.5631, 0.2443], ["Ta", 0.961, 0.3991, 0.5229], ["O", 0.313, 0.4731, 0.6205], ["O", 0.7656, 0.4394, 0.0413], ["O", 0.1601, 0.4037, 0.8338], ["O", 0.5545, 0.0674, 0.7075], ["Ta", 0.6902, 0.5319, 0.6099], ["Ta", 0.0683, 0.6915, 0.1486], ["O", 0.7251, 0.205, 0.6804], ["O", 0.9165, 0.4977, 0.8698], ["O", 0.8579, 0.0233, 0.6004], ["O", 0.2891, 0.0929, 0.5351], ["O", 0.6835, 0.1487, 0.179], ["Ta", 0.9399, 0.7084, 0.5721], ["O", 0.0893, 0.1147, 0.1292], ["O", 0.8207, 0.6557, 0.337], ["O", 0.1981, 0.7439, 0.2573], ["Ta", 0.8495, 0.3463, 0.9286], ["Ta", 0.1174, 0.2708, 0.0924], ["O", 0.4591, 0.3685, 0.8053], ["O", 0.7409, 0.8668, 0.1938], ["O", 0.0664, 0.7584, 0.4666], ["O", 0.5848, 0.4749, 0.2616], ["O", 0.2422, 0.268, 0.0147], ["Ta", 0.8861, 0.1589, 0.6864], ["O", 0.7145, 0.0654, 0.9789], ["Ta", 0.1661, 0.8409, 0.3767], ["Si", 0.5325, 0.4409, 0.3823], ["O", 0.8815, 0.0431, 0.2426], ["Ta", 0.169, 0.769, 0.7461], ["O", 0.5256, 0.302, 0.3867], ["Ta", 0.626, 0.4877, 0.1076], ["O", 0.0212, 0.3785, 0.0122], ["O", 0.5134, 0.1674, 0.8815], ["O", 0.9662, 0.8152, 0.2147], ["Ta", 0.5893, 0.2617, 0.7414], ["O", 0.6635, 0.9064, 0.5915], ["O", 0.6484, 0.4222, 0.7145], ["Ta", 0.316, 0.418, 0.7744], ["O", 0.4775, 0.1063, 0.096], ["O", 0.1286, 0.8569, 0.0858], ["O", 0.1024, 0.9682, 0.3114], ["O", 0.8892, 0.2044, 0.0039], ["O", 0.109, 0.3435, 0.5845], ["O", 0.8504, 0.8246, 0.4988], ["O", 0.3605, 0.7274, 0.0201], ["Si", 0.4166, 0.6177, 0.9526], ["O", 0.7387, 0.0044, 0.4128], ["O", 0.6865, 0.6371, 0.131], ["Ta", 0.4388, 0.0271, 0.8318], ["O", 0.1902, 0.4825, 0.4168], ["O", 0.9023, 0.2948, 0.7846], ["O", 0.3288, 0.0248, 0.7225], ["O", 0.4935, 0.5423, 0.0354], ["O", 0.295, 0.8939, 0.4545], ["O", 0.5071, 0.8827, 0.82], ["O", 0.0092, 0.7792, 0.6943], ["O", 0.9144, 0.248, 0.5496]]}, "structure_after_r2scan": {"lattice_angstrom": [[11.523, 0.095, -0.312], [0.095, 11.685, -0.146], [-0.312, -0.146, 11.827]], "sites_fractional": [["O", 0.9726, 0.3883, 0.3559], ["O", 0.5686, 0.6593, 0.6496], ["Ta", 0.6151, 0.189, 0.033], ["O", 0.9971, 0.5425, 0.5622], ["Si", 0.3055, 0.9515, 0.5766], ["O", 0.3227, 0.5417, 0.8924], ["O", 0.3142, 0.7169, 0.7051], ["O", 0.561, 0.979, 0.2469], ["O", 0.1212, 0.6187, 0.0135], ["O", 0.799, 0.6482, 0.615], ["O", 0.7047, 0.2835, 0.9072], ["O", 0.1736, 0.8475, 0.8706], ["Ta", 0.432, 0.1842, 0.45], ["O", 0.52, 0.0526, 0.4908], ["O", 0.4985, 0.2474, 0.6091], ["Ta", 0.0166, 0.9786, 0.1835], ["Ta", 0.829, 0.7168, 0.2391], ["O", 0.8005, 0.4359, 0.5383], ["Ta", 0.4694, 0.7506, 0.7293], ["O", 0.1116, 0.6277, 0.783], ["Ta", 0.1956, 0.1974, 0.6196], ["O", 0.3465, 0.9468, 0.1513], ["Si", 0.8669, 0.0797, 0.9637], ["Si", 0.2916, 0.4303, 0.4812], ["O", 0.8979, 0.0692, 0.8339], ["Ta", 0.7235, 0.0182, 0.2647], ["O", 0.3193, 0.0056, 0.9401], ["O", 0.5011, 0.6673, 0.8612], ["O", 0.9291, 0.9796, 0.0381], ["O", 0.3975, 0.124, 0.2992], ["O", 0.9128, 0.6717, 0.1108], ["O", 0.444, 0.8915, 0.6105], ["O", 0.0737, 0.1321, 0.6824], ["Si", 0.555, 0.9822, 0.6027], ["O", 0.579, 0.3373, 0.0817], ["O", 0.2865, 0.2636, 0.7349], ["Ta", 0.0643, 0.5223, 0.888], ["Si", 0.4435, 0.0409, 0.1958], ["O", 0.3909, 0.4746, 0.4021], ["O", 0.1402, 0.3405, 0.217], ["O", 0.1932, 0.8945, 0.6291], ["Si", 0.7859, 0.945, 0.525], ["Si", 0.0905, 0.4364, 0.3026], ["O", 0.3009, 0.2891, 0.4819], ["Ta", 0.2667, 0.8786, 0.0193], ["O", 0.5946, 0.5082, 0.4792], ["O", 0.0672, 0.5516, 0.2331], ["Ta", 0.9553, 0.3894, 0.5143], ["O", 0.307, 0.4738, 0.6142], ["O", 0.7638, 0.4567, 0.042], ["O", 0.1553, 0.4087, 0.8251], ["O", 0.5553, 0.0602, 0.7159], ["Ta", 0.6876, 0.5303, 0.6101], ["Ta", 0.077, 0.6859, 0.1506], ["O", 0.7285, 0.1962, 0.6919], ["O", 0.9027, 0.5082, 0.8588], ["O", 0.8683, 0.017, 0.6104], ["O", 0.2873, 0.084, 0.5193], ["O", 0.6903, 0.1541, 0.1823], ["Ta", 0.9318, 0.6949, 0.5336], ["O", 0.0961, 0.1076, 0.1407], ["O", 0.8764, 0.6447, 0.3726], ["O", 0.212, 0.7273, 0.2547], ["Ta", 0.8539, 0.3628, 0.9283], ["Ta", 0.0904, 0.2598, 0.0791], ["O", 0.465, 0.3826, 0.8009], ["O", 0.7571, 0.8624, 0.2232], ["O", 0.0811, 0.7413, 0.4661], ["O", 0.5738, 0.4643, 0.265], ["O", 0.2085, 0.2487, 0.9965], ["Ta", 0.8946, 0.1568, 0.6949], ["O", 0.7281, 0.0754, 0.9809], ["Ta", 0.1657, 0.8265, 0.3708], ["Si", 0.5238, 0.435, 0.383], ["O", 0.8915, 0.0434, 0.2541], ["Ta", 0.1499, 0.7779, 0.7311], ["O", 0.5292, 0.2966, 0.3964], ["Ta", 0.6281, 0.4926, 0.1196], ["O", 0.0125, 0.3977, 0.007], ["O", 0.5133, 0.1769, 0.88], ["O", 0.9959, 0.8096, 0.25], ["Ta", 0.5918, 0.2641, 0.7422], ["O", 0.6699, 0.9066, 0.5883], ["O", 0.6585, 0.4191, 0.7162], ["Ta", 0.3148, 0.425, 0.7688], ["O", 0.4827, 0.1088, 0.0846], ["O", 0.1253, 0.8559, 0.0902], ["O", 0.1231, 0.9728, 0.3204], ["O", 0.9164, 0.2104, 0.0105], ["O", 0.1089, 0.3253, 0.5722], ["O", 0.8483, 0.8337, 0.4759], ["O", 0.3509, 0.7401, 0.0087], ["Si", 0.4152, 0.6264, 0.9549], ["O", 0.7385, 0.0287, 0.4219], ["O", 0.7027, 0.6273, 0.1911], ["Ta", 0.4292, 0.0378, 0.831], ["O", 0.1748, 0.4694, 0.412], ["O", 0.9081, 0.2954, 0.7944], ["O", 0.322, 0.0396, 0.7101], ["O", 0.4991, 0.5661, 0.0498], ["O", 0.299, 0.8743, 0.4539], ["O", 0.4897, 0.8873, 0.83], ["O", 0.9971, 0.7796, 0.6653], ["O", 0.9085, 0.2429, 0.5581]]}, "run_times": ["r²SCAN and HSE06 on the channel's crystal in our DFT code (4 atoms): 11 s on 16 vCPUs (Intel Xeon).", "melt, quench and vibrations of the glass with PET-MAD, 6 runs (104 atoms): 1,249 to 1,874 s each on 4 vCPUs (AMD EPYC, Intel Xeon).", "r²SCAN relaxation of the glass in our DFT code, 6 runs (104 atoms): 142 to 403 s each on 16 vCPUs (AMD EPYC, Intel Xeon).", "levels of the glass in our DFT code, once with HSE06 and twice with dielectric-dependent PBE0, 6 runs (104 atoms): 232 to 567 s each on 16 vCPUs (AMD EPYC, Intel Xeon).", "melt and quench of the insulator on the channel with PET-MAD, 10 runs (284 atoms): 684 to 1,584 s each on 16 vCPUs (AMD EPYC, Intel Xeon).", "r²SCAN relaxation of the stack in our DFT code, 10 runs (374 atoms): 424 to 780 s each on 16 vCPUs (AMD EPYC)."]}